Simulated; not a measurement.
{"reaction": "ZnH(OtBu) → Zn(OtBu) + H", "what": "Loss of H from (tert-butoxo)hydridozinc as a radical, in the gas", "ligands": {"OtBu": "tert-butoxo"}, "about": "Each species is calculated as one uncharged molecule in vacuum, in its lowest form found, whatever its form in a real solid, liquid or vapour. Molecules are chosen to fill series, and some have never been made.", "series": ["Loss of X from Zn(OtBu)X as a radical, in the gas", "Loss of H from ZnHZ as a radical, in the gas"], "method": {"program": "The DFT code, in Gaussian basis sets, with all electrons and scalar relativity (X2C).", "structures": "Shapes, conformers and spins were searched with the learned potential OrbMol-v2. The lowest few of each spin were then relaxed in PBE0-D3(BJ), which also gave the harmonic vibrations. That used x2c-TZVPPall on C and H, and the energies' basis on other atoms.", "energies": "Single points on those structures, each with a search for lower electronic states, in x2c-TZVPPall (quadruple zeta from K on) with added diffuse functions, and with no counterpoise correction. Open shells are unrestricted, and so is a singlet where that lowers it. Each species has the spin that is lowest in ωB97M-V, which is the main method. ωB97M(2) is a double hybrid.", "CCSD(T)": "On restricted Hartree–Fock orbitals, in x2c-TZVPPall, plus MP2's change on going to x2c-QZVPPall with added diffuse functions. Hf to Hg instead have cc-pwCVTZ-PP and cc-pwCVQZ-PP, with core potentials. The valence is correlated, with any shells just under it, and the rest is frozen. It isn't extrapolated to a complete basis.", "thermal_terms": "An ideal gas at 1 bar, of rigid rotors with PBE0-D3(BJ)'s unscaled harmonic vibrations. The entropy of modes under about 100 cm⁻¹ is damped by Grimme's formula. Only one conformer counts, so entropies and free energies of floppy molecules are rough. All the methods share these terms, and the spin–orbit shift.", "charges_and_bond_orders": "Intrinsic charges and spin populations come from the DFT code's own form of intrinsic atomic orbitals, and bond orders are Wiberg–Mayer indices in similar orbitals.", "spin_orbit_coupling": "Only degenerate radicals' first-order lowering is counted, from their PBE0 orbitals, or for a free atom from the DFT code's built-in PBE atom."}, "check_against_measurements": "On 36 measured main-group bond enthalpies (nearly all to H, halogens or alkyls, and none of them to Ga or In), ωB97M-V is off by a mean of 10 kJ/mol (3.1%), and passes the marks that were set beforehand. Its changes between like molecules are 18% off, and 40 of the 40 clear ones have the right sign. The other methods' mean errors are PBE0-D3(BJ) 4.7% on 39, r²SCAN-D4 5.4% on 39, ωB97M(2) 3.3%, CCSD(T) 3.3% on 38. Cases that the two ωB97M functionals were probably fitted to don't count for those.", "check_of_the_search": "Of 139 random reactions that were searched again, with 2.5 times the effort and other random starts, 0 of 263 species and 2 of 32 saddles came out over 4 kJ/mol lower. The largest fall in a barrier was 41 kJ/mol (13%). The reaction enthalpies moved by a mean of 0.1 kJ/mol (0.04%). That leaves out 1 whose repeat hadn't ended.", "products_less_reactants": {"enthalpy_at_298_K_kJ_per_mol": {"ωB97M-V": 343.1, "PBE0-D3(BJ)": 324.5, "r²SCAN-D4": 331.1, "ωB97M(2)": 340.5, "CCSD(T)": 346.0}, "agreement": "The 5 values agree on its sign. They span 22 kJ/mol, or 6% of ωB97M-V's.", "its_parts_kJ_per_mol": {"ωB97M-V electronic energy": 357.1, "spin–orbit shift": 0.0, "PBE0-D3(BJ) zero-point energy": -19.0, "heating to 298 K": 5.0}, "PBE0-D3(BJ)_entropy_at_298_K_J_per_mol_K": 113, "ωB97M-V_Gibbs_energy_at_1_bar_kJ_per_mol": {"298 K": 309, "500 K": 286, "700 K": 262}, "D3(BJ)_dispersion's_part_of_PBE0's_value_kJ_per_mol": 1.0}, "the_broken_bond_in_PBE0-D3(BJ)": {"ligand": "H", "distances_Å": {"Zn–H": 1.497}, "bond_order": 0.67, "relaxed_force_constant_N_per_m": 242, "ligand's_intrinsic_charge_e": -0.44, "ligand's_Bader_charge_e": -0.3, "electronic_energy_to_part_the_unrelaxed_fragments_kJ_per_mol": 341, "their_relaxation_afterwards_kJ_per_mol": {"the rest": -3, "the ligand": 0}}, "ceilings_on_the_rate": {"method": "A rough ceiling, as no path was searched: the equilibrium constant, times the rate at which the two products would rejoin if every collision of hard spheres 5 Å across did so, and at most kT/h. A barrier to rejoining, a change of spin or the need to line up makes the real rate lower, perhaps by powers of ten. It's the forward rate alone, in the high-pressure limit, so a small molecule at a reactor's pressure can be far slower, and a surface far faster. The rates aren't checked against measurements, and an error of 10 kJ/mol changes one 8-fold at 300 °C. The methods share their entropies, whose error can be tenfold too, and isn't in the spread.", "200 °C": {"log10_of_the_rate_per_s": {"ωB97M-V": -21.3, "PBE0-D3(BJ)": -19.3, "r²SCAN-D4": -20.0, "ωB97M(2)": -21.0, "CCSD(T)": -21.7}, "spread_across_methods_in_powers_of_ten": 2.4, "in_ωB97M-V": {"set_by": "the products' parting", "ΔH_kJ_per_mol": 345, "log10_of_the_prefactor_of_exp(−ΔH/RT)_per_s": 16.7}}, "300 °C": {"log10_of_the_rate_per_s": {"ωB97M-V": -14.7, "PBE0-D3(BJ)": -13.0, "r²SCAN-D4": -13.6, "ωB97M(2)": -14.5, "CCSD(T)": -15.0}, "spread_across_methods_in_powers_of_ten": 2.0, "in_ωB97M-V": {"set_by": "the products' parting", "ΔH_kJ_per_mol": 345, "log10_of_the_prefactor_of_exp(−ΔH/RT)_per_s": 16.7}}, "400 °C": {"log10_of_the_rate_per_s": {"ωB97M-V": -10.1, "PBE0-D3(BJ)": -8.6, "r²SCAN-D4": -9.1, "ωB97M(2)": -9.9, "CCSD(T)": -10.3}, "spread_across_methods_in_powers_of_ten": 1.7, "in_ωB97M-V": {"set_by": "the products' parting", "ΔH_kJ_per_mol": 346, "log10_of_the_prefactor_of_exp(−ΔH/RT)_per_s": 16.8}}}, "species": [{"species": "ZnH(OtBu)", "name": "(tert-butoxo)hydridozinc", "formula": "C4H10OZn", "spin": "singlet", "starts_relaxed": {"by the learned potential": 32, "by DFT, until clearly higher": 2}, "in_PBE0-D3(BJ)": {"bonds_to_the_centre": [{"ligand": "H", "count": 1, "distances_Å": {"Zn–H": 1.497}, "bond_order": 0.67, "relaxed_force_constant_N_per_m": 242, "ligand's_intrinsic_charge_e": -0.44}, {"ligand": "OtBu", "count": 1, "distances_Å": {"Zn–O": 1.764}, "bond_order": 0.38, "relaxed_force_constant_N_per_m": 342, "ligand's_intrinsic_charge_e": -0.75}], "angles_degrees": {"H–Zn–O": [175]}, "centre's_charge_e": {"intrinsic": 1.2, "Bader": 0.94}, "dipole_moment_D": 0.95, "highest_filled_level_eV": -7.31, "orbital_gap_eV": 6.85, "zero_point_energy_kJ_per_mol": 345.8, "entropy_at_298_K_J_per_mol_K": 374, "strongest_harmonic_infrared_bands_[cm⁻¹,km/mol]": [[497, 68], [1018, 115], [1230, 145], [2038, 108], [3104, 75]], "atoms_Å": "Zn 0.000 0.000 0.000; H -0.261 -0.152 -1.466; C 0.843 0.209 3.991; C 0.759 -0.566 2.682; C -0.189 -1.750 2.837; C 2.144 -1.057 2.277; O 0.258 0.328 1.714; H -0.146 0.577 4.269; H 1.506 1.067 3.873; H 1.223 -0.418 4.800; H 0.144 -2.434 3.621; H -0.249 -2.318 1.903; H -1.190 -1.396 3.088; H 2.091 -1.624 1.341; H 2.580 -1.710 3.036; H 2.812 -0.207 2.126"}}, {"species": "Zn(OtBu)", "name": "(tert-butoxo)zinc", "formula": "C4H9OZn", "spin": "doublet", "⟨S²⟩_in_ωB97M-V": 0.754, "starts_relaxed": {"by the learned potential": 24, "by DFT, until clearly higher": 1}, "in_PBE0-D3(BJ)": {"bonds_to_the_centre": [{"ligand": "OtBu", "count": 1, "distances_Å": {"Zn–O": 1.822}, "bond_order": 0.49, "relaxed_force_constant_N_per_m": 233, "ligand's_intrinsic_charge_e": -0.75}], "centre's_charge_e": {"intrinsic": 0.75, "Bader": 0.59}, "centre's_intrinsic_spin_population": 0.74, "dipole_moment_D": 1.22, "highest_filled_level_eV": -6.05, "orbital_gap_eV": 3.05, "zero_point_energy_kJ_per_mol": 326.9, "entropy_at_298_K_J_per_mol_K": 372, "strongest_harmonic_infrared_bands_[cm⁻¹,km/mol]": [[978, 55], [1220, 104], [3028, 43], [3103, 80], [3132, 61]], "atoms_Å": "Zn 0.000 0.000 0.000; C 2.118 2.490 -0.530; C 0.650 2.624 -0.921; C 0.461 2.249 -2.387; C 0.182 4.058 -0.689; O -0.156 1.813 -0.096; H 2.754 3.161 -1.112; H 2.246 2.720 0.529; H 2.466 1.466 -0.704; H 0.805 1.224 -2.565; H 1.025 2.909 -3.049; H -0.595 2.307 -2.654; H -0.873 4.151 -0.950; H 0.757 4.761 -1.294; H 0.299 4.322 0.363"}}, {"species": "H", "name": "hydrogen atom", "formula": "H", "smiles": "[H]", "spin": "doublet", "⟨S²⟩_in_ωB97M-V": 0.75}], "run_times": ["search over shapes, conformers and spins, with the learned potential OrbMol-v2, 2 runs (15 to 16 atoms): 22 to 76 s each on 4 vCPUs (AMD EPYC, Intel Xeon).", "PBE0-D3(BJ) relaxations and vibrations, in the DFT code, 2 runs (15 to 16 atoms): 127 to 133 s each on 8 vCPUs (AMD EPYC, Intel Xeon).", "single points in four functionals, with PBE0's charges and bond orders, in the DFT code, 2 runs (15 to 16 atoms): 63 to 87 s each on 8 vCPUs (AMD EPYC).", "PBE0-D3(BJ) relaxations and vibrations, in the DFT code (1 atoms): 4 s on 4 vCPUs (Intel Xeon).", "single points in four functionals, with PBE0's charges and bond orders, in the DFT code (1 atoms): 7 s on 4 vCPUs (Intel Xeon).", "CCSD(T) in a triple-zeta basis, and MP2 in a quadruple-zeta one, in the DFT code (16 atoms): 179 s on 16 vCPUs (AMD EPYC).", "CCSD(T) in a triple-zeta basis, and MP2 in a quadruple-zeta one, in the DFT code, in which at least one calculation stopped for want of memory (15 atoms): 162 s on 16 vCPUs (Intel Xeon).", "CCSD(T) in a triple-zeta basis, and MP2 in a quadruple-zeta one, in the DFT code (15 atoms): 472 s on 32 vCPUs (AMD EPYC).", "CCSD(T) in a triple-zeta basis, and MP2 in a quadruple-zeta one, in the DFT code (1 atoms): 2 s on 4 vCPUs (AMD EPYC).", "PBE0-D3(BJ) single points of the two unrelaxed fragments, in the DFT code (15 atoms): 8 s on 4 vCPUs (AMD EPYC)."]}